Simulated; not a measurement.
{"formula": "Ba2AgZn6Al", "space_group": "C2/m", "property": "relaxed structure and formation energy", "method": {"name": "r²SCAN", "program": "dft", "known_error": "On alloys and other crystals with few anions or none in our tests, it missed measured formation enthalpies by 0.05 eV per atom and volumes by 1.5% on average. Its competing phases and elements may have used any of our builds. Put on one zero, their energies agreed within 0.13 meV per atom in nine of ten, but about one magnetic run in fifty ended in another state."}, "notes": ["A learned potential took the relaxation's first steps, and DFT finished it. No distortion of lower symmetry was looked for, except any that an order of spins or orbitals brings, so the crystal may be unstable against one.", "The hull is built from a list of measured and predicted phases of these elements, in the same method. Most of those were relaxed by a learned potential and then loosely by DFT, which in a few left the potential's cell as it was.", "In our tests the cohesive energies of 22 transition metals missed by 0.4 eV per atom on average, and a compound carries its elements' errors in proportion.", "The states at the Fermi level are averaged over about 0.1 eV.", "A label such as Zn1 counts that element's sites, in the structure's order.", "The formation energy is relative to bcc Ba, fcc Ag, hcp Zn and fcc Al.", "Our list of phases has no other structure of this formula, so none was compared."], "structure": {"cell": {"a": 12.452, "b": 6.056, "c": 7.932, "beta": 129.27}, "sites": [["Ba", "4i", 0.2443, 0, 0.8378], ["Ag", "2a", 0, 0, 0], ["Zn", "4i", 0.2496, 0, 0.3638], ["Zn", "8j", 0.0686, 0.2572, 0.3131], ["Al", "2d", 0, 0.5, 0.5]], "relaxed_in": "r²SCAN", "before_relaxation": {"source": "a calculated one from the Alexandria database", "space_group": "C2/m", "cell": {"a": 12.64, "b": 6.068, "c": 8.128, "beta": 129.63}, "sites": [["Ba", "4i", 0.2449, 0, 0.8328], ["Ag", "2a", 0, 0, 0], ["Zn", "4i", 0.2498, 0, 0.3663], ["Zn", "8j", 0.0628, 0.2555, 0.3099], ["Al", "2d", 0, 0.5, 0.5]]}}, "values": {"formation_energy_eV_per_atom": -0.191, "energy_above_hull_meV_per_atom": 86, "cohesive_energy_eV_per_atom": 2.13, "band_gap_eV": 0.0, "states_at_fermi_level_per_eV_per_atom": 0.44, "unenhanced_sommerfeld_coefficient_mJ_per_K2_per_mol_of_atoms": 1.03, "density_g_per_cm3": 5.75, "volume_Å3_per_atom": 23.15, "magnetic_order": "none", "dimensions_of_bonding": 3, "is_polar": false, "nearest_neighbours_Å": {"Zn–Zn": 2.55, "Zn–Al": 2.57, "Ag–Zn": 2.58, "Ba–Zn": 3.45}, "neighbours": {"Ba": "12 Zn at 3.45 to 4.13 Å, 3 Al (2 at 3.91 and 1 at 4.07 Å), 2 Ba at 3.92 Å and 3 Ag (2 at 3.97 and 1 at 3.98 Å)", "Ag": "6 Zn at 2.58 Å and 6 Ba (4 at 3.97 and 2 at 3.98 Å)", "Zn1": "4 Zn at 2.55 Å, 1 Al at 2.57 Å, 1 Ag at 2.58 Å and 4 Ba (2 at 3.45, 1 at 3.80 and 1 at 4.13 Å) [2 more Zn at 3.72 Å]", "Zn2": "4 Zn (2 at 2.55, 1 at 2.94 and 1 at 3.11 Å), 1 Ag at 2.58 Å, 1 Al at 2.59 Å and 4 Ba at 3.54 to 3.66 Å [1 more Zn at 3.50 Å]", "Al": "6 Zn (2 at 2.57 and 4 at 2.59 Å) and 6 Ba (4 at 3.91 and 2 at 4.07 Å)"}, "lowest_mixture_of_other_formulas": [{"formula": "Ba2Zn9Al", "space_group": "C2", "share_of_atoms": 0.8, "formation_energy_eV_per_atom": -0.272, "structure_is_from": "our own calculations"}, {"formula": "BaAg2", "space_group": "P6/mmm", "share_of_atoms": 0.138, "formation_energy_eV_per_atom": -0.291, "structure_is_from": "the Materials Project"}, {"formula": "Ba7Al10", "space_group": "R-3m", "share_of_atoms": 0.043, "formation_energy_eV_per_atom": -0.299, "structure_is_from": "the Materials Project"}, {"formula": "Ba2Ag5Al5", "space_group": "Amm2", "share_of_atoms": 0.02, "formation_energy_eV_per_atom": -0.306, "structure_is_from": "the Materials Project"}], "energy_above_that_mixture_meV_per_atom": 86}, "notes_on_the_results": {"notes": ["The BaAg₂ in the mixture lies 7 meV per atom below a measured form, which is in space group Imma (COD 2009180).", "No lower state came from starting with parallel spins."]}, "run_times": {"relaxation_and_ground_state": ["The learned potential PET-MAD, first guess at the structure, which DFT may not use (10 atoms): 13 s on 4 vCPUs (Intel Xeon).", "r²SCAN single point, 2 runs (10 atoms): 11 s (144 k-points, light settings) and 16 s (45 k-points, spin-polarised) on 4 vCPUs (AMD EPYC).", "r²SCAN single point, 3 runs (10 atoms): from 5 s (144 k-points, spin-polarised, light settings) to 9 s (384 k-points) on 16 vCPUs (AMD EPYC), summing to 21 s.", "r²SCAN relaxation (10 atoms, 180 k-points, 7 steps): 27 s on 16 vCPUs (Intel Xeon).", "r²SCAN single point with band energies (10 atoms, 200 k-points, bands at 300 k-points): 17 s on 16 vCPUs (AMD EPYC).", "Together these used 20 vCPU-minutes."]}}